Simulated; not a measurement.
{"formula": "In2Se", "space_group": "C2/m", "property": "Bader charges", "method": {"name": "r²SCAN+rVV10, with Bader's analysis of the density", "program": "our DFT code", "known_error": "In our tests on over 100 crystals, our DFT code's and VASP's mean charges of an element differed by 0.01 e in the median, and by about 0.3 e at most, in perchlorates, where our DFT code's match a calculation with all the electrons."}, "notes": ["Sites are numbered by element in the order of the structure's list, and are given only where an element's atoms differ by 0.05 e or more.", "A Bader charge is not an oxidation state: in a salt it's usually smaller, and in an alloy it also counts how the atoms share the space.", "Our own script averages the atoms' charges, and gives any maximum of the density on a bond between two like atoms of a non-metal or metalloid to those atoms.", "Electrons between the atoms, as in an electride, count as an atom's unless the density has a maximum there."], "caution": "The crystal's structure or ground state is in some doubt; see the notes after the results.", "structure": {"cell": {"a": 12.519, "b": 4.053, "c": 7.802, "beta": 125.76}, "sites": [["In", "4i", 0.0796, 0, 0.4071], ["In", "4i", 0.2318, 0, 0.2142], ["Se", "4i", 0.4083, 0, 0.1119]], "relaxed_in": "r²SCAN+rVV10", "starting_structure": "a calculated one from the Alexandria database"}, "values": {"mean_charges_e": {"In": 0.45, "Se": -0.9}, "charges_of_unlike_sites_e": {"In1": 0.37, "In2": 0.53}, "mean_basin_volumes_Å3": {"In": 25.4, "Se": 29.6}}, "ground_state": {"method": "r²SCAN+rVV10", "program": "our DFT code", "energy_above_hull_meV_per_atom": 55, "magnetic_order": "none"}, "notes_on_the_results": {"notes": ["The remaining notes are on the crystal's structure and ground state.", "Another structure of this formula, one from Alexandria in space group P-3m1, lies 7 meV per atom below the crystal."]}, "run_times": {"this_property": ["Our DFT code, r²SCAN+rVV10 single point with Bader charges (6 atoms, 576 k-points): 12 s on 16 vCPUs (AMD EPYC)."]}}